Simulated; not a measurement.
{"formula": "Mg3Pt12Bi", "space_group": "P4/mmm", "property": "orbital make-up of the electronic states", "method": {"name": "r²SCAN, with Löwdin's projections of the states", "program": "our DFT code", "known_error": "In our tests on 61 crystals, our DFT code and VASP agreed within 0.05 eV on a centre and 1 point on a share nine times in ten, but another choice of orbitals often changes a share by 10 to 60% of itself, and typically moves a centre by 0.1 eV, or by 0.3 for an early metal's d and 0.7 for a metal's p."}, "notes": ["Our DFT code projects the states on free atoms' orbitals, made orthogonal by Löwdin's method, and our own script averages over energy, so counts and shares are approximate.", "A shell's centre is the mean energy of the middle 80% of its filled states, over all its element's atoms, and its marks are the means around their 10% and 90% points. Its count includes its share of the bonds, so a formally empty shell has one too.", "Energies are from the Fermi level, and states are counted down to −12 eV, or −17 for Bi 6s and Bi 6p. A shell may have gaps between its marks, so its centre is a mean and needn't be a level. Weight in a distant band can pull a mark far out, and the centre too.", "Densities of states are of both spins, and are converged to about 5%, except beside narrow peaks and in dips. Those at the Fermi level are averaged over about 0.1 eV, so beside a steep edge they take in its tail.", "The rest of the states lies in shells that aren't named, such as most elements' outer s, or in no orbital, as between the atoms. Most metals' empty p shells aren't projected on, so their neighbours' counts and shares take in part of that weight.", "These states are calculated without spin–orbit coupling, which would split Bi 6p and Pt 5d."], "structure": {"cell": {"a": 3.963, "c": 16.047}, "sites": [["Mg", "1a", 0, 0, 0], ["Mg", "2g", 0, 0, 0.2408], ["Pt", "1c", 0.5, 0.5, 0], ["Pt", "1d", 0.5, 0.5, 0.5], ["Pt", "2h", 0.5, 0.5, 0.2427], ["Pt", "4i", 0, 0.5, 0.121], ["Pt", "4i", 0, 0.5, 0.3627], ["Bi", "1b", 0, 0, 0.5]], "relaxed_in": "r²SCAN", "starting_structure": "a calculated one from the Alexandria database"}, "values": {"filled_shells": {"Pt 5d": {"electrons_per_atom": 9.1, "centre_eV": -3.27, "lower_mark_eV": -5.6, "upper_mark_eV": -1.1}, "Bi 6s": {"electrons_per_atom": 1.8, "centre_eV": -11.24, "lower_mark_eV": -13.3, "upper_mark_eV": -1.9}, "Bi 6p": {"electrons_per_atom": 2.9, "centre_eV": -5.44, "lower_mark_eV": -7.7, "upper_mark_eV": -1.8}}, "states_at_the_fermi_level_per_eV_per_atom": 0.74, "mean_states_per_eV_per_atom_in_ranges_from_the_fermi_level": {"−1.5 to 0 eV": 0.83, "−0.3 to 0 eV": 0.77, "0 to 0.3 eV": 0.61, "0 to 1.5 eV": 0.38}, "shares_at_the_fermi_level_percent": {"Pt 5d": 82, "Bi 6p": 1, "the rest": 17}, "states_at_the_fermi_level_per_eV_per_atom_of_its_element": {"Pt 5d": 0.81, "Bi 6s": 0.015, "Bi 6p": 0.15}}, "ground_state": {"method": "r²SCAN", "program": "our DFT code", "energy_above_hull_meV_per_atom": 24, "magnetic_order": "none"}, "notes_on_the_results": {"notes": ["Within 1.5 eV of the Fermi level the density of states, per eV and atom and averaged over about 0.1 eV, is highest (1.79) at the lower end of that range. Within 1.5 eV of the Fermi level it is lowest (0.17) at +0.75 eV."]}, "run_times": {"this_property": ["Our DFT code, r²SCAN single point with density of states (16 atoms, 243 k-points, 1,156-point k-mesh for the density of states): 23 s on 16 vCPUs (AMD EPYC)."]}}